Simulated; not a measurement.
{"formula": "La4Pd3Si", "space_group": "Pmm2", "property": "Bader charges", "method": {"name": "r²SCAN, with Bader's analysis of the density", "program": "our DFT code", "known_error": "In our tests on over 100 crystals, our DFT code's and VASP's mean charges of an element differed by 0.01 e in the median, and by about 0.3 e at most, in perchlorates, where our DFT code's match a calculation with all the electrons."}, "notes": ["A Bader charge is not an oxidation state: in a salt it's usually smaller, and in an alloy it also counts how the atoms share the space.", "Our own script averages the atoms' charges, and gives any maximum of the density on a bond between two like atoms of a non-metal or metalloid to those atoms.", "Electrons between the atoms, as in an electride, count as an atom's unless the density has a maximum there."], "structure": {"cell": {"a": 4.15, "b": 4.435, "c": 11.3}, "sites": [["La", "1a", 0, 0, 0], ["La", "1b", 0, 0.5, 0.2733], ["La", "1c", 0.5, 0, 0.5038], ["La", "1d", 0.5, 0.5, 0.7733], ["Pd", "1a", 0, 0, 0.7231], ["Pd", "1b", 0, 0.5, 0.5512], ["Pd", "1c", 0.5, 0, 0.2114], ["Si", "1d", 0.5, 0.5, 0.0626]], "relaxed_in": "r²SCAN", "starting_structure": "a calculated one from the Alexandria database"}, "values": {"mean_charges_e": {"La": 1.37, "Pd": -1.37, "Si": -1.39}, "mean_basin_volumes_Å3": {"La": 24.0, "Pd": 28.0, "Si": 27.8}}, "ground_state": {"method": "r²SCAN", "program": "our DFT code", "energy_above_hull_meV_per_atom": 24, "magnetic_order": "none"}, "run_times": {"this_property": ["Our DFT code, r²SCAN single point with Bader charges (8 atoms, 432 k-points): 58 s on 4 vCPUs (AMD EPYC)."]}}